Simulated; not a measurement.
{"formula": "Ba5In4Te4S7", "space_group": "Imm2", "property": "relaxed structure and ground state", "method": {"name": "AM05", "program": "VASP 6.6.1", "in_general": "The crystal is relaxed with density functional theory in VASP, a plane-wave PAW code, using AM05, a GGA functional, with spin. DFT starts from a learned potential's guess (PET-MAD or PET-OMat) where that lies near the starting structure, and from the starting structure too where the guess goes far. A few collinear magnetic orders are tried wherever a moment survives, and the relaxation keeps the starting symmetry unless such an order lowers it. All this is at 0 K, for perfectly ordered crystals, without zero-point energy, spin–orbit coupling, a Hubbard U or long-range dispersion forces. VASP gives the energies, forces and stresses, and our own optimiser moves the atoms and the cell, with the stress corrected for the finite cutoff.", "caveats": ["Spin–orbit coupling, which is left out, may narrow this gap. In our tests on 257 tellurides, pooled over methods from PBE and r²SCAN to hybrids and G₀W₀, it took 0.2 eV off the gap in the median, and up to 0.6."]}, "structure": {"cell": {"a": 4.37, "b": 39.091, "c": 7.362}, "sites": [["Ba", "2a", 0, 0, 0], ["Ba", "4d", 0, 0.1136, 0.149], ["Ba", "4d", 0, 0.1838, 0.6474], ["In", "4d", 0, 0.3019, 0.622], ["In", "4d", 0, 0.446, 0.0058], ["Te", "4d", 0, 0.0898, 0.6459], ["Te", "4d", 0, 0.2407, 0.047], ["S", "2b", 0, 0.5, 0.1824], ["S", "4d", 0, 0.3413, 0.8779], ["S", "4d", 0, 0.3482, 0.3937], ["S", "4d", 0, 0.4477, 0.6715]], "relaxed_in": "AM05", "starting_structure": "a measured one from the Crystallography Open Database", "before_relaxation": {"space_group": "Imm2", "cell": {"a": 4.376, "b": 39.11, "c": 7.345}, "sites": [["Ba", "2a", 0, 0, 0], ["Ba", "4d", 0, 0.1141, 0.1521], ["Ba", "4d", 0, 0.1851, 0.652], ["In", "4d", 0, 0.3017, 0.6329], ["In", "4d", 0, 0.4457, 0.0138], ["Te", "4d", 0, 0.0891, 0.6554], ["Te", "4d", 0, 0.2405, 0.0737], ["S", "2b", 0, 0.5, 0.1836], ["S", "4d", 0, 0.3414, 0.8857], ["S", "4d", 0, 0.3464, 0.3995], ["S", "4d", 0, 0.4477, 0.6741]]}}, "values": {"volume_Å3_per_atom": 31.44, "density_g_per_cm3": 4.97, "band_gap_eV": 1.27, "least_direct_gap_eV": 1.27, "magnetic_order": "none"}, "measured": ["Measured at an unlisted temperature: a = 4.376 Å, b = 39.110 Å and c = 7.345 Å (Tan et al., Dalton Transactions, 2015; COD 7034476). The relaxed volume is 0.1% larger. In the measured cell, the relaxed fractional coordinates put every atom within 0.14 Å of its measured place."], "notes_on_the_results": {"notes": ["Relaxed Ba₅In₄Te₄S₇: space group Imm2, 20 atoms in the primitive cell, 31.44 Å³ per atom, 4.97 g/cm³", "Neighbours: Ba1 has 6 S (2 at 3.20 and 4 at 3.25 Å) [BaS₆ trigonal prism]. Ba2 has 6 S (4 at 3.25 and 2 at 3.27 Å) and 2 Te at 3.78 and 3.82 Å. Ba3 has 4 S (2 at 3.10 and 2 at 3.11 Å) and 4 Te (1 at 3.67, 1 at 3.69 and 2 at 3.75 Å). In1 has 2 S at 2.43 and 2.47 Å (94° apart) and 2 Te at 2.80 Å [InS₂Te₂, with angles of 94, 102, 108 and 122°]. In2 has 2 S at 2.46 and 2.48 Å (120° apart) and 2 Te at 2.79 Å [InS₂Te₂ tetrahedron, angles 103 to 120°]. Te1 and Te2 have 2 In at 2.79 to 2.80 Å (102 to 103° apart) and 3 Ba at 3.67 to 3.82 Å. S1 has 2 In at 2.48 Å (117° apart) and 2 Ba at 3.20 Å. S2, S3 and S4 have 1 In at 2.43 to 2.47 Å and 4 Ba at 3.10 to 3.27 Å. The shortest Ba–In distance is 3.96 Å.", "Elemental S couldn't be calculated in AM05, so there is no formation energy.", "Magnetism: no moments survive from a start with parallel spins.", "Band gap (AM05): 1.27 eV, direct, at Γ. The valence bands are as high at the zone-boundary point k = (0, 1, 0), to within 0.01 eV. Spin–orbit coupling, which is left out, may narrow this gap. In our tests on 257 tellurides, pooled over methods from PBE and r²SCAN to hybrids and G₀W₀, it took 0.2 eV off the gap in the median, and up to 0.6. Here k is in the reciprocal axes of the conventional cell."]}, "run_times": {"this_calculation": ["VASP, AM05 single point, 2 runs (20 atoms): 2.7 min (15 k-points, spin-polarised, light settings) and 3.1 min (48 k-points) on 32 vCPUs.", "The learned potential PET-OMat, finite-difference Hessian to precondition DFT's relaxation (20 atoms): 9 s on 4 vCPUs (Intel Xeon).", "VASP, AM05 relaxation (20 atoms, 15 k-points, 3 steps): 5.3 min on 32 vCPUs (AMD EPYC).", "VASP, AM05 single point with band energies (20 atoms, 36 k-points, bands at 46 k-points): 7.8 min on 32 vCPUs (AMD EPYC).", "Together these used 10 vCPU-hours."]}}